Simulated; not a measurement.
{"material": "Cu(001) on PtSi(011) (MnP structure)", "family": "metal films on silicides and a germanide", "design": {"metal": "Cu(001)", "substrate": "PtSi(011)"}, "interface": "Cu(001) on PtSi(011) (MnP structure)", "metal_structure": "fcc", "model": "A clean film on a clean face, at 0 K. It is strained to a common cell with at least six of its atoms to a layer, and never to a smaller one or a multiple of that, even where the two lattices match, so it usually meets the face at many different sites. The work of adhesion is the work to part them, or twice the metal's surface energy if that is less. The contact angle follows from it by the Young–Dupré equation.", "method": "r²SCAN+rVV10 with PAW at 450 eV, in the DFT code. The learned potential PET-MAD searched for the face's reconstruction and the film's placing, and DFT relaxed the lowest that it found, with the ceramic's lower half held and the film's outer layers rigid. There is no dipole correction. Each material's crystal and surface energy, and an insulator's band edges, were calculated once beforehand, and aren't among this design's timed runs.", "check_against_measurements": {"summary": "No measurement of wetting was found for these crystals, so the values are unchecked. On insulating oxides and halides, the same method's changes were 0.73 J/m² off, against 0.84 for predicting none.", "properties": {}}, "work_of_adhesion_J_per_m2": 2.83, "work_to_part_J_per_m2": 2.83, "work_to_part_before_sides_relax_J_per_m2": 3.09, "work_to_part_by_PET_MAD_J_per_m2": 2.27, "given_back_as_sides_relax_J_per_m2": {"film": 0.17, "ceramic": 0.09}, "contact_angle_degrees": 66, "metal_surface_energy_J_per_m2": 2.02, "ceramic_surface_energy_mean_of_both_faces_J_per_m2": 1.5, "first_layer_above_highest_ceramic_atom_angstrom": 1.6, "first_layer_to_nearest_ceramic_atom": {"Cu–Si": {"least_angstrom": 2.17, "mean_angstrom": 2.54, "film_atoms": 12, "film_atoms_near_the_least": 8, "near_means_within_angstrom": 0.35}, "Cu–Pt": {"least_angstrom": 2.66, "mean_angstrom": 2.93, "film_atoms": 12, "film_atoms_near_the_least": 8, "near_means_within_angstrom": 0.35}}, "in_the_top_angstrom_of_a_cell_of_the_bare_face": "2 Si and 2 Pt", "area_angstrom2": 77.8, "film_principal_strains": [0.0488, -0.0255], "angle_as_laid_between_film_shortest_in_plane_bond_and_face_shortest_repeat_degrees": 42.9, "k_mesh": [4, 2, 1], "crystals": ["PtSi is indexed in Pnma, with a = 5.602 Å, b = 3.598 Å, c = 5.934 Å, as DFT relaxed it. It started from the Crystallography Open Database's entry 2106969, which PET-MAD relaxed first."], "structure_relaxed_by_PET_MAD": {"cell_angstrom": [[0.0, 6.94, 0.0], [-11.204, 0.0, 0.0], [0.0, 0.0, 26.051]], "elements": ["Si", "Si", "Si", "Si", "Pt", "Pt", "Pt", "Pt", "Pt", "Pt", "Pt", "Pt", "Si", "Si", "Si", "Si", "Si", "Si", "Si", "Si", "Pt", "Pt", "Pt", "Pt", "Pt", "Pt", "Pt", "Pt", "Si", "Si", "Si", "Si", "Si", "Si", "Si", "Si", "Pt", "Pt", "Pt", "Pt", "Pt", "Pt", "Pt", "Pt", "Si", "Si", "Si", "Si", "Cu", "Cu", "Cu", "Cu", "Cu", "Cu", "Cu", "Cu", "Cu", "Cu", "Cu", "Cu", "Cu", "Cu", "Cu", "Cu", "Cu", "Cu", "Cu", "Cu", "Cu", "Cu", "Cu", "Cu", "Cu", "Cu", "Cu", "Cu", "Cu", "Cu", "Cu", "Cu", "Cu", "Cu", "Cu", "Cu", "Cu", "Cu", "Cu", "Cu", "Cu", "Cu", "Cu", "Cu", "Cu", "Cu", "Cu", "Cu"], "positions_angstrom": [[-3.781, 2.981, 5.501], [-9.383, 2.981, 5.501], [-4.62, 6.449, 5.5], [-10.222, 6.449, 5.5], [-2.814, 5.042, 6.463], [-8.416, 5.042, 6.463], [-5.586, 1.569, 6.464], [-11.189, 1.569, 6.464], [-11.165, 4.416, 6.581], [-5.563, 4.416, 6.581], [-2.838, 0.948, 6.579], [-8.44, 0.948, 6.579], [-1.79, 2.991, 7.358], [-7.392, 2.991, 7.358], [-1.009, 6.46, 7.358], [-6.612, 6.46, 7.358], [-3.863, 4.65, 8.529], [-9.465, 4.65, 8.529], [-4.541, 1.18, 8.53], [-10.143, 1.18, 8.53], [-2.833, 6.689, 9.333], [-8.436, 6.689, 9.333], [-5.57, 3.218, 9.333], [-11.172, 3.218, 9.333], [-0.015, 6.13, 9.639], [-5.652, 6.114, 9.623], [-2.749, 2.644, 9.628], [-8.386, 2.661, 9.637], [-1.735, 4.701, 10.476], [-7.399, 4.701, 10.513], [-0.998, 1.231, 10.52], [-6.665, 1.23, 10.477], [-3.783, 6.396, 11.563], [-9.39, 6.423, 11.685], [-4.598, 2.926, 11.558], [-10.201, 2.952, 11.686], [-2.783, 1.525, 12.41], [-8.351, 1.564, 12.488], [-5.6, 4.993, 12.403], [-0.028, 5.034, 12.498], [-0.009, 0.901, 12.707], [-5.534, 0.881, 12.559], [-2.846, 4.355, 12.567], [-8.37, 4.372, 12.7], [-1.964, 6.424, 13.526], [-7.33, 6.469, 13.417], [-1.051, 2.999, 13.424], [-6.406, 2.954, 13.515], [-9.819, 4.635, 15.076], [-9.717, 8.101, 15.068], [-11.52, 6.412, 15.146], [-13.429, 4.567, 15.164], [-11.535, 9.799, 15.486], [-13.468, 8.209, 15.117], [-15.297, 6.4, 14.98], [-17.273, 4.729, 15.116], [-15.439, 9.871, 14.957], [-17.31, 8.047, 15.162], [-7.992, 6.332, 15.491], [-8.023, 9.883, 15.154], [-7.895, 4.567, 17.036], [-7.894, 8.168, 17.006], [-9.806, 6.371, 17.011], [-11.634, 4.701, 17.002], [-9.723, 9.838, 17.011], [-11.636, 8.033, 17.032], [-13.53, 6.385, 16.908], [-15.364, 4.637, 16.887], [-13.542, 9.838, 16.987], [-15.371, 8.122, 16.885], [-17.181, 6.367, 16.979], [-17.208, 9.856, 16.909], [-9.761, 4.635, 18.771], [-9.761, 8.105, 18.771], [-11.628, 6.37, 18.771], [-13.496, 4.635, 18.771], [-11.628, 9.84, 18.771], [-13.496, 8.105, 18.771], [-15.363, 6.37, 18.771], [-17.231, 4.635, 18.771], [-15.363, 9.84, 18.771], [-17.231, 8.105, 18.771], [-7.894, 6.37, 18.771], [-7.894, 9.84, 18.771], [-7.894, 4.635, 20.551], [-7.894, 8.105, 20.551], [-9.761, 6.37, 20.551], [-11.628, 4.635, 20.551], [-9.761, 9.84, 20.551], [-11.628, 8.105, 20.551], [-13.496, 6.37, 20.551], [-15.363, 4.635, 20.551], [-13.496, 9.84, 20.551], [-15.363, 8.105, 20.551], [-17.231, 6.37, 20.551], [-17.231, 9.84, 20.551]]}, "structure_relaxed_by_DFT": {"cell_angstrom": [[0.0, 6.94, 0.0], [-11.204, 0.0, 0.0], [0.0, 0.0, 26.051]], "elements": ["Si", "Si", "Si", "Si", "Pt", "Pt", "Pt", "Pt", "Pt", "Pt", "Pt", "Pt", "Si", "Si", "Si", "Si", "Si", "Si", "Si", "Si", "Pt", "Pt", "Pt", "Pt", "Pt", "Pt", "Pt", "Pt", "Si", "Si", "Si", "Si", "Si", "Si", "Si", "Si", "Pt", "Pt", "Pt", "Pt", "Pt", "Pt", "Pt", "Pt", "Si", "Si", "Si", "Si", "Cu", "Cu", "Cu", "Cu", "Cu", "Cu", "Cu", "Cu", "Cu", "Cu", "Cu", "Cu", "Cu", "Cu", "Cu", "Cu", "Cu", "Cu", "Cu", "Cu", "Cu", "Cu", "Cu", "Cu", "Cu", "Cu", "Cu", "Cu", "Cu", "Cu", "Cu", "Cu", "Cu", "Cu", "Cu", "Cu", "Cu", "Cu", "Cu", "Cu", "Cu", "Cu", "Cu", "Cu", "Cu", "Cu", "Cu", "Cu"], "positions_angstrom": [[-3.781, 2.981, 5.501], [-9.383, 2.981, 5.501], [-4.62, 6.449, 5.5], [-10.222, 6.449, 5.5], [-2.814, 5.042, 6.463], [-8.416, 5.042, 6.463], [-5.586, 1.569, 6.464], [-11.189, 1.569, 6.464], [-11.165, 4.416, 6.581], [-5.563, 4.416, 6.581], [-2.838, 0.948, 6.579], [-8.44, 0.948, 6.579], [-1.79, 2.991, 7.358], [-7.392, 2.991, 7.358], [-1.009, 6.46, 7.358], [-6.612, 6.46, 7.358], [-3.863, 4.65, 8.529], [-9.465, 4.65, 8.529], [-4.541, 1.18, 8.53], [-10.143, 1.18, 8.53], [-2.833, 6.689, 9.333], [-8.436, 6.689, 9.333], [-5.57, 3.218, 9.333], [-11.172, 3.218, 9.333], [-0.025, 6.134, 9.631], [-5.66, 6.116, 9.606], [-2.741, 2.644, 9.607], [-8.38, 2.664, 9.63], [-1.733, 4.696, 10.466], [-7.39, 4.697, 10.506], [-1.009, 1.228, 10.511], [-6.67, 1.227, 10.463], [-3.782, 6.42, 11.554], [-9.394, 6.445, 11.686], [-4.609, 2.95, 11.549], [-10.207, 2.976, 11.687], [-2.783, 1.553, 12.372], [-8.363, 1.577, 12.482], [-5.612, 5.023, 12.366], [-0.028, 5.048, 12.49], [-0.009, 0.927, 12.682], [-5.535, 0.909, 12.528], [-2.862, 4.381, 12.538], [-8.381, 4.394, 12.675], [-1.986, 6.448, 13.512], [-7.32, 6.486, 13.396], [-1.079, 3.015, 13.4], [-6.392, 2.978, 13.506], [-9.819, 4.651, 15.023], [-9.717, 8.1, 15.015], [-11.527, 6.415, 15.097], [-13.439, 4.561, 15.124], [-11.519, 9.807, 15.43], [-13.48, 8.235, 15.067], [-15.294, 6.394, 14.958], [-17.261, 4.759, 15.066], [-15.454, 9.864, 14.943], [-17.306, 8.036, 15.123], [-8.005, 6.338, 15.45], [-8.032, 9.886, 15.1], [-7.902, 4.573, 16.964], [-7.9, 8.171, 16.938], [-9.818, 6.375, 16.942], [-11.635, 4.697, 16.934], [-9.723, 9.844, 16.943], [-11.631, 8.047, 16.959], [-13.518, 6.395, 16.84], [-15.365, 4.643, 16.84], [-13.546, 9.838, 16.927], [-15.372, 8.119, 16.839], [-17.185, 6.368, 16.926], [-17.22, 9.864, 16.837], [-9.766, 4.639, 18.679], [-9.766, 8.109, 18.679], [-11.633, 6.374, 18.679], [-13.5, 4.639, 18.679], [-11.633, 9.844, 18.679], [-13.5, 8.109, 18.679], [-15.368, 6.374, 18.679], [-17.235, 4.639, 18.679], [-15.368, 9.844, 18.679], [-17.235, 8.109, 18.679], [-7.898, 6.374, 18.679], [-7.898, 9.844, 18.679], [-7.898, 4.639, 20.46], [-7.898, 8.109, 20.46], [-9.766, 6.374, 20.46], [-11.633, 4.639, 20.46], [-9.766, 9.844, 20.46], [-11.633, 8.109, 20.46], [-13.5, 6.374, 20.46], [-15.368, 4.639, 20.46], [-13.5, 9.844, 20.46], [-15.368, 8.109, 20.46], [-17.235, 6.374, 20.46], [-17.235, 9.844, 20.46]]}, "run_times": ["search of a film's placings with PET-MAD (96 atoms): 46 s on 16 vCPUs (Intel Xeon).", "r²SCAN+rVV10 relaxation of a slab, 5 runs (48 to 96 atoms): 37 to 179 s each on 16 vCPUs (AMD EPYC, Intel Xeon)."]}